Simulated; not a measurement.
{"formula": "Rb2NiOs3O12", "space_group": "C2", "property": "relaxed structure and formation energy", "method": {"name": "r²SCAN", "program": "dft", "known_error": "On oxides and halides in our tests, it missed measured formation enthalpies by 0.07 eV per atom and volumes by 1% on average. Its competing phases and elements may have used any of our builds. Put on one zero, their energies agreed within 0.13 meV per atom in nine of ten, but about one magnetic run in fifty ended in another state."}, "notes": ["A learned potential took the relaxation's first steps, and DFT finished it. No distortion of lower symmetry was looked for, except any that an order of spins or orbitals brings, so the crystal may be unstable against one.", "The values with spin–orbit coupling rest on a further run, with no atom moved and the spins started along c. All the others leave it out.", "The hull is built from a list of measured and predicted phases of these elements, in the same method. Most of those were relaxed by a learned potential and then loosely by DFT, which in a few left the potential's cell as it was.", "In our tests the cohesive energies of 22 transition metals missed by 0.4 eV per atom on average, and a compound carries its elements' errors in proportion.", "The states at the Fermi level are averaged over about 0.1 eV.", "A label such as Os1 counts that element's sites, in the structure's order.", "Our list of phases has no other structure of this formula, so none was compared.", "Without a U, r²SCAN can turn an insulating oxide or halide with moments into a metal.", "r²SCAN can give a metal moments that are too large, or that the real one lacks, and can choose the wrong order."], "caution": "Some of these results are doubtful; see the notes after them.", "structure": {"cell": {"a": 11.972, "b": 7.264, "c": 7.009, "beta": 123.06}, "sites": [["Rb", "4c", 0.1277, 0, 0.3897], ["Ni", "2a", 0, 0.4645, 0], ["Os", "2b", 0, 0.4977, 0.5], ["Os", "4c", 0.246, 0.7469, 0.0014], ["O", "4c", 0.0666, 0.4653, 0.3255], ["O", "4c", 0.118, 0.6871, 0.6761], ["O", "4c", 0.128, 0.6576, 0.0578], ["O", "4c", 0.1315, 0.2694, 0.0677], ["O", "4c", 0.1334, 0.3078, 0.693], ["O", "4c", 0.1794, 0.983, 0.9207]], "relaxed_in": "r²SCAN", "before_relaxation": {"source": "a calculated one from the Alexandria database", "space_group": "R-3m", "cell": {"a": 7.299, "c": 17.678}, "sites": [["Rb", "6c", 0, 0, 0.3808], ["Ni", "3a", 0, 0, 0], ["Os", "9d", 0.5, 0, 0.5], ["O", "18h", 0.1291, 0.8709, 0.1875], ["O", "18h", 0.129, 0.871, 0.9323]]}}, "values": {"formation_energy_eV_per_atom": -1.303, "energy_above_hull_meV_per_atom": 18, "cohesive_energy_eV_per_atom": 4.89, "band_gap_eV": 0.0, "states_at_fermi_level_per_eV_per_atom": 0.21, "unenhanced_sommerfeld_coefficient_mJ_per_K2_per_mol_of_atoms": 0.5, "density_g_per_cm3": 6.45, "volume_Å3_per_atom": 14.19, "magnetic_order": "antiferromagnetic", "kind_of_order_is_decided_in_this_method": false, "net_moment_μB_per_formula_unit": 0.0, "formation_energy_with_spin_orbit_eV_per_atom": -1.307, "band_gap_with_spin_orbit_eV": 0.0, "states_at_fermi_level_with_spin_orbit_per_eV_per_atom": 0.23, "dimensions_of_bonding": 3, "is_polar": true, "nearest_neighbours_Å": {"Os–O": 1.78, "Ni–O": 1.95, "Rb–O": 3.01}, "neighbours": {"Rb": "16 O at 3.01 to 3.69 Å [2 more O at 3.86 to 3.93 Å]", "Ni": "6 O (2 at 1.95, 2 at 1.96 and 2 at 1.97 Å) [NiO₆ octahedron]", "Os1 and Os2": "6 O at 1.78 to 2.06 Å [OsO₆ octahedron, uneven bonds, angles 82 to 98°]", "O1 and O3": "1 Os at 1.78 to 1.80 Å, 1 Ni at 1.95 to 1.96 Å (Os–O–Ni 138 to 147°) and 2 Rb at 3.08 to 3.54 Å", "O2": "2 Os at 1.87 and 1.98 Å (139° apart) and 3 Rb (1 at 3.08, 1 at 3.54 and 1 at 3.59 Å)", "O4": "1 Os at 1.79 Å, 1 Ni at 1.97 Å (Os–O–Ni 132°) and 1 Rb at 3.01 Å", "O5": "2 Os at 1.87 and 1.98 Å (141° apart) and 2 Rb at 3.06 and 3.50 Å", "O6": "2 Os at 1.85 and 2.06 Å (137° apart) and 2 Rb at 3.09 and 3.43 Å"}, "shortest_distances_of_other_pairs_Å": {"Ni–Os": 3.43, "Os–Os": 3.61}, "lowest_mixture_of_other_formulas": [{"formula": "RbOsO4", "space_group": "I4_1/a", "share_of_atoms": 0.667, "formation_energy_eV_per_atom": -1.397, "structure_is_by_analogy": true}, {"formula": "NiOsO4", "space_group": "Cmmm", "share_of_atoms": 0.333, "formation_energy_eV_per_atom": -1.169, "structure_is_by_analogy": true}], "energy_above_that_mixture_meV_per_atom": 18}, "notes_on_the_results": {"notes": ["The crystal's relaxation began in space group R-3m with 18 atoms in the primitive cell, and didn't keep that symmetry.", "Through its 6 O, Ni shares corners with 6 Os. Through its 6 O, each Os shares corners with 2 Ni and 4 Os (Os–O–Os 137 to 141°). That count leaves out Rb.", "The formation energy is relative to bcc Rb, ferromagnetic fcc Ni, hcp Os and O₂ molecules.", "The magnetic order is undecided, since the orders that were compared may have ended in different structures or states.", "Against the structure on which the magnetic orders were first compared, the lowest one's relaxation strains the crystal by up to 1.5% and shifts atoms by up to 0.16 Å."]}, "run_times": {"relaxation_and_ground_state": ["The learned potential PET-OMat, first guess at the structure, which DFT may not use (18 atoms): 11 s on 4 vCPUs (AMD EPYC).", "r²SCAN single point, 6 runs (18 atoms): from 17 s (5×5×5 k-mesh, light settings) to 37 s (128 k-points, spin-polarised, light settings) on 4 vCPUs (Intel Xeon), summing to 2.6 min.", "r²SCAN single point, 13 runs (spin-polarised): from 11 s (18 atoms, 4×4×4 k-mesh, light settings) to 2.9 min (36 atoms, 200 k-points) on 16 vCPUs (Intel Xeon), summing to 9.1 min.", "r²SCAN relaxation, 5 runs: from 16 s (18 atoms, 175 k-points, 6 steps) to 5.6 min (36 atoms, 72 k-points, spin-polarised, 12 steps) on 16 vCPUs (Intel Xeon), summing to 9.6 min.", "r²SCAN single point with band energies (36 atoms, 200 k-points, bands at 162 k-points, spin-polarised): 7.2 min on 16 vCPUs (Intel Xeon).", "r²SCAN single point with density of states (36 atoms, 36 k-points, 288-point k-mesh for the density of states, spin-polarised): 2.9 min on 16 vCPUs (Intel Xeon).", "r²SCAN+SOC single point with density of states (36 atoms, 36 k-points, 288-point k-mesh for the density of states): 4.0 min on 16 vCPUs (Intel Xeon).", "Together these used 8.9 vCPU-hours."]}}